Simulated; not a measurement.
{"formula": "CuFe(PO4)2", "space_group": "P1", "property": "relaxed structure and formation energy", "method": {"name": "r²SCAN+U (U = 3 eV on Cu and 2.5 eV on Fe)", "program": "dft", "known_error": "On oxides, oxysalts and halides of mono- and divalent Cu in our tests, each left out of the fit of its elements' energies, it missed measured formation enthalpies by 0.02 eV per atom on average. Its competing phases and elements may have used any of our builds. Put on one zero, their energies agreed within 0.13 meV per atom in nine of ten, but about one magnetic run in fifty ended in another state."}, "notes": ["A learned potential took the relaxation's first steps, and DFT finished it. No distortion of lower symmetry was looked for, except any that an order of spins or orbitals brings, so the crystal may be unstable against one.", "The hull is built from a list of measured and predicted phases of these elements, in the same method. Most of those were relaxed by a learned potential and then loosely by DFT, which in a few left the potential's cell as it was.", "The energies of the metals with a U, and of O₂, F₂ and Cl₂, each have a shift that is fitted to measured formation enthalpies.", "The states at the Fermi level are averaged over about 0.1 eV.", "A label such as Cu1 counts that element's sites, in the structure's order.", "The formation energy is relative to Cu's fitted energy, Fe's fitted energy, black P (measured enthalpies usually start from red P or else from white P, which lies higher) and O₂'s fitted energy.", "r²SCAN+U can choose the wrong magnetic order, or give one to a crystal that really has none.", "With a U, an order of the d orbitals can distort a crystal far more than it really does."], "caution": "Some of these results are doubtful; see the notes after them.", "structure": {"cell": {"a": 8.215, "b": 8.319, "c": 8.465, "alpha": 117.88, "beta": 91.78, "gamma": 118.67}, "sites": [["Cu", "1a", 0, 0, 0], ["Cu", "1a", 0.1416, 0.7201, 0.8714], ["Cu", "1a", 0.6399, 0.7144, 0.3576], ["Fe", "1a", 0.2837, 0.4259, 0.7144], ["Fe", "1a", 0.5014, 0.0076, 0.4988], ["Fe", "1a", 0.7827, 0.4262, 0.2215], ["P", "1a", 0.0819, 0.9249, 0.3249], ["P", "1a", 0.1987, 0.5014, 0.3867], ["P", "1a", 0.3861, 0.2019, 0.9041], ["P", "1a", 0.597, 0.9285, 0.1045], ["P", "1a", 0.6927, 0.5057, 0.6153], ["P", "1a", 0.8967, 0.2292, 0.8187], ["O", "1a", 0.0257, 0.5265, 0.3747], ["O", "1a", 0.0377, 0.8711, 0.1226], ["O", "1a", 0.0397, 0.4051, 0.7846], ["O", "1a", 0.1205, 0.1415, 0.4806], ["O", "1a", 0.1574, 0.2856, 0.2295], ["O", "1a", 0.2421, 0.5518, 0.5882], ["O", "1a", 0.2445, 0.0279, 0.9413], ["O", "1a", 0.2528, 0.9039, 0.3518], ["O", "1a", 0.2937, 0.3197, 0.8828], ["O", "1a", 0.3862, 0.7438, 0.9569], ["O", "1a", 0.3879, 0.681, 0.3865], ["O", "1a", 0.4367, 0.0946, 0.733], ["O", "1a", 0.5365, 0.5068, 0.7063], ["O", "1a", 0.5649, 0.3979, 0.0838], ["O", "1a", 0.6148, 0.1449, 0.1774], ["O", "1a", 0.6199, 0.902, 0.2713], ["O", "1a", 0.6689, 0.5338, 0.45], ["O", "1a", 0.678, 0.2931, 0.5475], ["O", "1a", 0.7189, 0.0335, 0.6417], ["O", "1a", 0.7423, 0.9166, 0.0015], ["O", "1a", 0.8541, 0.3388, 0.9949], ["O", "1a", 0.8923, 0.7468, 0.3284], ["O", "1a", 0.9011, 0.6931, 0.7659], ["O", "1a", 0.9861, 0.1017, 0.8292]], "relaxed_in": "r²SCAN+U (U = 3 eV on Cu and 2.5 eV on Fe)", "before_relaxation": {"source": "a calculated one from the Alexandria database", "space_group": "R3", "cell": {"a": 8.611, "c": 20.71}, "sites": [["Cu", "3a", 0, 0, 0], ["Cu", "3a", 0, 0, 0.1435], ["Cu", "3a", 0, 0, 0.4991], ["Fe", "3a", 0, 0, 0.3561], ["Fe", "3a", 0, 0, 0.6448], ["Fe", "3a", 0, 0, 0.8564], ["P", "9b", 0.0011, 0.2968, 0.7508], ["P", "9b", 0.0013, 0.706, 0.2492], ["O", "9b", 0.0012, 0.1993, 0.8119], ["O", "9b", 0.0024, 0.7975, 0.1857], ["O", "9b", 0.0143, 0.8136, 0.309], ["O", "9b", 0.0231, 0.8382, 0.9249], ["O", "9b", 0.142, 0.4635, 0.3564], ["O", "9b", 0.1596, 0.4909, 0.0914], ["O", "9b", 0.164, 0.6724, 0.2419], ["O", "9b", 0.1789, 0.481, 0.7411]]}}, "values": {"formation_energy_eV_per_atom": -1.868, "energy_above_hull_meV_per_atom": 113, "band_gap_eV": 0.0, "states_at_fermi_level_per_eV_per_atom": 0.14, "unenhanced_sommerfeld_coefficient_mJ_per_K2_per_mol_of_atoms": 0.34, "density_g_per_cm3": 3.64, "volume_Å3_per_atom": 11.77, "magnetic_order": "ferrimagnetic", "kind_of_order_is_decided_in_this_method": false, "net_moment_μB_per_formula_unit": 3.0, "dimensions_of_bonding": 3, "is_polar": true, "nearest_neighbours_Å": {"P–O": 1.5, "Fe–O": 1.87, "Cu–O": 1.89}, "neighbours": {"Cu1": "6 O at 1.89 to 2.07 Å [CuO₆ octahedron, angles 75 to 102°]", "Cu2": "6 O (4 at 2.00 to 2.04 and 2 at 2.34 to 2.55 Å)", "Cu3": "6 O at 1.99 to 2.35 Å", "Fe1, Fe2 and Fe3": "6 O at 1.87 to 2.19 Å [FeO₆ octahedron, uneven bonds, angles 73 to 105°]", "P1, P2, P3, P4, P5 and P6": "4 O at 1.50 to 1.58 Å", "O1, O4, O8, O9, O12, O13, O15, O18 and O21": "1 P at 1.50 to 1.56 Å and 1 Fe at 1.87 to 2.01 Å (P–O–Fe 135 to 168°)", "O2": "1 P at 1.53 Å and 2 Cu at 1.91 and 2.34 Å", "O3, O10, O11, O16, O17 and O22": "1 P at 1.54 to 1.57 Å, 1 Cu at 1.99 to 2.09 Å and 1 Fe at 2.03 to 2.19 Å", "O5, O20 and O24": "1 P at 1.50 to 1.58 Å and 1 Cu at 1.89 to 2.01 Å (P–O–Cu 133 to 155°)", "O6, O14 and O19": "1 P at 1.53 to 1.54 Å, 1 Fe at 1.93 to 1.99 Å (P–O–Fe 132 to 138°) and 1 Cu at 2.31 to 2.55 Å", "O7 and O23": "1 P at 1.54 to 1.56 Å and 2 Cu at 2.01 to 2.07 Å"}, "shortest_distances_of_other_pairs_Å": {"Cu–Cu": 2.88, "Cu–Fe": 2.94}, "lowest_mixture_of_other_formulas": [{"formula": "CuFe2(P2O7)2", "space_group": "P2_1/c", "share_of_atoms": 0.438, "formation_energy_eV_per_atom": -2.174, "structure_is_from": "the Materials Project"}, {"formula": "Cu3Fe4(PO4)6", "space_group": "P-1", "share_of_atoms": 0.385, "formation_energy_eV_per_atom": -2.05, "structure_is_from": "OQMD"}, {"formula": "Cu3(PO4)2", "space_group": "P-1", "share_of_atoms": 0.135, "formation_energy_eV_per_atom": -1.772, "structure_is_from": "the Materials Project"}, {"formula": "O2", "share_of_atoms": 0.042}], "energy_above_that_mixture_meV_per_atom": 113}, "notes_on_the_results": {"notes": ["The crystal's relaxation moved far from the starting structure.", "The crystal's relaxation began in space group R3 with 36 atoms in the primitive cell, and didn't keep that symmetry.", "Through its 6 O, Cu1 shares a face with 1 Cu, and corners with 6 P. Through its 6 O, Cu2 shares faces with 1 Cu and 1 Fe, and corners with 6 P. Through its 6 O, Cu3 shares faces with 2 Fe, and corners with 6 P. Through its 6 O, each Fe shares a face with 1 Cu, and corners with 6 P. Through its 4 O, each P shares corners with 3 Cu and 3 Fe.", "Another structure of this formula, one from Alexandria in space group P2_1/m, lies 22 meV per atom below the crystal. That structure has a formation energy of −1.889 eV per atom and 12.0 Å³ per atom, and is listed with 24 atoms in its primitive cell. On its own mesh of k-points, that structure's gap is 0.2 eV in r²SCAN+U (a full calculation may find another magnetic order, and a gap that differs by about 1 eV).", "The magnetic order is undecided, since the lowest states are too close to rank with confidence.", "Occupations of the d shells' natural orbitals, out of 1 for each spin, with U = 3 eV on Cu and 2.5 eV on Fe: Cu2, majority 1.00 × 3, 0.99 × 2 and minority 1.00, 0.99 × 2, 0.98, 0.26; Cu1, majority 0.99 × 5 and minority 0.99 × 3, 0.52, 0.49; Cu3, majority 1.00 × 3, 0.99 × 2 and minority 1.00 × 3, 0.98, 0.26; Fe3, majority 1.00, 0.99 × 3, 0.91 and minority 0.26, 0.21, 0.13, 0.11, 0.09. Other sites are left out.", "The electrons with a U may settle in several states, and this is the lowest that a search found in this cell. The orbitals with a U have less symmetry than the starting structure, and the atoms were free to follow.", "Any gap is under 0.05 eV. Its Fermi level lies about 0.3 eV below a gap of about 0.5 eV, with 1 hole between them for every 36 atoms.", "The crystal comes out as a metal with its U, which suits insulators: a U favours moments, and an order of charges or orbitals that would open a gap can be missed."]}, "run_times": {"relaxation_and_ground_state": ["The learned potential PET-OMat, first guess at the structure, which DFT may not use (36 atoms): 15 s on 4 vCPUs (AMD EPYC).", "r²SCAN+U single point, 3 runs (36 atoms, 3×3×3 k-mesh, spin-polarised): 37 to 73 s each on 16 vCPUs (AMD EPYC), summing to 2.9 min.", "r²SCAN+U search for the lowest filling of the orbitals, 4 runs (36 atoms, spin-polarised, light settings): from 66 s (8 k-points) to 21 min (9 k-points) on 4 vCPUs, summing to 34 min.", "r²SCAN+U single point, 92 runs: from 23 s (36 atoms, 3×3×3 k-mesh, spin-polarised, light settings) to 5.2 min (72 atoms, 108 k-points, spin-polarised) on 16 vCPUs, summing to 1.8 h.", "r²SCAN+U relaxation, 8 runs (spin-polarised): from 4.3 min (36 atoms, 5×5×5 k-mesh, 7 steps) to 20 min (72 atoms, 60 k-points, 20 steps) on 16 vCPUs, summing to 69 min.", "r²SCAN+U single point with band energies, 2 runs (36 atoms, 6×6×6 k-mesh, spin-polarised): 2.7 min (bands at 15 k-points) and 6.1 min (bands at 261 k-points) on 16 vCPUs (AMD EPYC).", "Together these used 53 vCPU-hours."]}}